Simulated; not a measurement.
{"formula": "BaNi3V2O8(OH)2", "space_group": "R-3m", "property": "a calculation that gave no result", "of": {"calculation": "magnetocrystalline anisotropy", "settings": {"functional": "r2SCAN", "self-consistent": false}}, "method": {"name": "magnetocrystalline anisotropy, for the crystal as relaxed in r²SCAN+U (U = 2.4 eV on Ni and 1 eV on V)", "program": "dft"}, "notes": ["The remaining notes are on the crystal's structure and ground state.", "In our tests on oxides of divalent Mn or Ni, the gap in r²SCAN with a U was mostly too narrow, by up to 1.8 eV.", "r²SCAN+U can choose the wrong magnetic order, or give one to a crystal that really has none."], "structure": {"cell": {"a": 5.868, "c": 20.981}, "sites": [["Ba", "3a", 0, 0, 0], ["Ni", "9d", 0.5, 0, 0.5], ["V", "6c", 0, 0, 0.4153], ["O", "6c", 0, 0, 0.2123], ["O", "6c", 0, 0, 0.336], ["O", "18h", 0.1632, 0.8368, 0.5593], ["H", "6c", 0, 0, 0.2592]], "relaxed_in": "r²SCAN+U (U = 2.4 eV on Ni and 1 eV on V)", "starting_structure": "a calculated one from the Materials Project"}, "ground_state": {"method": "r²SCAN+U", "program": "dft", "energy_above_hull_meV_per_atom": 0, "magnetic_order": "antiferromagnetic"}, "notes_on_the_results": {"notes": ["The anisotropy is not settled, since the spins' response to spin–orbit coupling comes out unstable. An unstable response may be the method's fault, or the calculated collinear order may be no minimum.", "The remaining notes are on the crystal's structure and ground state.", "The crystal's relaxation began in space group C2/m with 18 atoms in the primitive cell, and ended within 0.03 Å of the higher symmetry of space group R-3m."]}, "run_times": {"this_calculation": ["r²SCAN single point with force-theorem magnetic anisotropy, stopped by an error, 3 runs (36 atoms, 24 k-points, spin-polarised): 1.9 to 2.7 min each on 16 vCPUs (AMD EPYC), summing to 6.8 min."]}}